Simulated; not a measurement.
{"formula": "Sr2InAl3", "space_group": "Cm", "property": "surface energy and work function", "of": {"face": "(2 0 -1)", "terminations": ["Sr, with Al at 0.11 Å and Al at 1.15 Å beneath it as cut", "Sr, with Al at 0.12 Å and In at 1.13 Å beneath it as cut"]}, "method": {"name": "r²SCAN on a slab", "program": "dft", "known_error": "In our r²SCAN tests, work functions were 0.2 eV too low on average and up to 0.7 (37 faces of 16 crystals), and five elements' mean surface energies within 21% of measurement; compounds' are untested."}, "notes": ["The surface stress is rough: in our test on one face of a metal, it went from 0.8 to 1.9 N/m with the mesh and the thickness.", "The cut breaks 18.0 Sr–Al (3.45 to 3.62 Å), 10.8 Sr–Sr (4.07 to 4.09 Å), 3.6 Al–Al (2.74 Å) and 3.6 Sr–In (3.42 Å) bonds per nm², for the two new faces together.", "The slab's two sides differ, so its energy and stress are their means, and any pair of numbers is in the order of the terminations.", "The slab is bare and stoichiometric. A learned potential (PET-OMat) chose its cut and starting positions, from which r²SCAN relaxed it, with its middle held. A reconstruction may have been missed, and no other thickness was tried."], "values": {"mean_surface_energy_J_per_m2": 0.66, "work_function_eV": [2.8, 2.82], "mean_tensile_surface_stress_averaged_over_directions_N_per_m": 0.8, "outer_atoms_move_out_from_slab_middle_A": [{"Sr": 0.1}, {"Sr": 0.07}]}, "structure": {"cell": {"a": 11.321, "b": 4.865, "c": 7.996, "beta": 134.38}, "sites": [["Sr", "2a", 0, 0, 0], ["Sr", "2a", 0.0962, 0, 0.5968], ["In", "2a", 0.3888, 0, 0.5771], ["Al", "2a", 0.388, 0, 0.2001], ["Al", "2a", 0.7017, 0, 0.3827], ["Al", "2a", 0.7169, 0, 0.0422]], "relaxed_in": "r²SCAN", "starting_structure": "a calculated one from the Materials Project", "slab": {"atoms": 18, "thickness_A": 17.0, "surface_cell": {"a": 4.86, "b": 6.21, "gamma": 113.1}}}, "ground_state": {"method": "r²SCAN", "program": "dft", "energy_above_hull_meV_per_atom": 9, "magnetic_order": "none"}, "run_times": {"this_property": ["The learned potential PET-OMat, first guess at the structure, which DFT may not use (6 atoms): 9 s on 4 vCPUs (AMD EPYC).", "The learned potential PET-OMat, screening and relaxations of candidate slabs, 3 runs (at most 112 atoms): from 37 s (1 face) to 3.0 min (16 faces) on 16 vCPUs (AMD EPYC), summing to 4.5 min.", "r²SCAN relaxation in a fixed cell, 2 runs (18 atoms, 64 k-points, cell with vacuum, 4 steps): 4 s each on one H100 GPU.", "r²SCAN single point (18 atoms, 144 k-points, cell with vacuum): 3 s on one H100 GPU.", "r²SCAN single point, 2 runs (6 atoms, 12×12×12 k-mesh): 50 s each on 4 vCPUs (AMD EPYC).", "r²SCAN single point (18 atoms, 144 k-points, cell with vacuum): 25 s on 16 vCPUs (AMD EPYC).", "r²SCAN relaxation in a fixed cell (30 atoms, 25 k-points, cell with vacuum, 5 steps): 53 s on 16 vCPUs (Intel Xeon).", "r²SCAN single point, 2 runs: 33 s (6 atoms, 1,323 k-points) and 46 s (30 atoms, 49 k-points, cell with vacuum) on 16 vCPUs (Intel Xeon).", "Together these used 2.0 vCPU-hours and 11 s of an H100.", "These runs were for 3 cuts of its faces together."]}}